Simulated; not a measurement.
{"formula": "RuSi", "space_group": "Pm-3m", "property": "core-level shift in X-ray photoemission", "of": {"line": "Ru 3d", "reference": "ruthenium, in space group 194"}, "method": {"name": "r²SCAN without spin–orbit coupling, with a core electron lifted to the Fermi level on one atom in a supercell of 32 atoms, and the valence electrons relaxed (ΔSCF). Our own script subtracts the reference crystal's result", "program": "VASP 6.6.1", "known_error": "In our tests on 43 lines of metals it missed the measured shifts by 0.3 eV on average, and Pd's and Pt's in intermetallics were about 0.6 too high."}, "notes": ["A positive shift is a higher binding energy than the reference's. The initial-state part is from the level's depth in the ground state, and the screening part is positive where the hole is screened less well than in the reference. Satellites, vibrations and surfaces are left out.", "The level's depth is from the crystal's own cell, and the screening part from two runs of the supercell with the same settings, with the hole and without. There the hole's atom is a species of its own, and the others may have softer PAW files.", "The reference was calculated at its measured structure.", "The remaining notes are on the crystal's structure and ground state.", "A real form can lie above another if it is made at high pressure or temperature. DFT can also misrank two forms, as r²SCAN puts rutile above anatase, and hcp Co above bcc."], "caution": "Some of these results are doubtful; see the notes after them.", "values": {"binding_energy_from_the_fermi_level_eV": 280.3, "binding_energy_shift_eV": 0.3, "initial_state_part_eV": -0.05, "screening_part_eV": 0.35, "counted_from": "the Fermi level", "reference_counted_from": "the Fermi level"}, "structure": {"cell": {"a": 2.913}, "sites": [["Ru", "1a", 0, 0, 0], ["Si", "1b", 0.5, 0.5, 0.5]], "relaxed_in": "r²SCAN", "starting_structure": "a calculated one from the Materials Project"}, "ground_state": {"method": "r²SCAN", "program": "our DFT code", "energy_above_hull_meV_per_atom": 10, "magnetic_order": "none"}, "notes_on_the_results": {"notes": ["The supercell has few carriers with which to screen the hole, and its Fermi level rises by 0.2 eV, so the energy may be too high by up to that much.", "The remaining notes are on the crystal's structure and ground state.", "The crystal lies 10 meV per atom above another structure of this formula, one from the Materials Project in space group P2_13."]}, "run_times": {"this_property": ["VASP, r²SCAN ground state with its core levels, 2 runs (2 atoms): 17 s (8,788 k-points) and 35 s (9,216 k-points) on 16 vCPUs (AMD EPYC).", "VASP, r²SCAN ΔSCF core-level binding energy from a ground state and a core-hole run, 2 runs (4×4×4 k-mesh): 3.4 min (32 atoms) and 7.2 min (36 atoms) on 16 vCPUs.", "Together these used 3.0 vCPU-hours.", "Its runs, timed or not, include those on its reference."]}}